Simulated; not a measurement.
{"formula": "La3OsO7", "space_group": "Cmcm", "property": "magnetic ordering temperature, exchange couplings and magnons", "method": {"name": "r²SCAN linear response, with a classical Monte Carlo", "program": "The DFT code and UppASD 6.0.2", "known_error": "On insulators it came within a fifth of the measured ordering temperature for 10 of 16 in our first test, but within a quarter for only 3 of 11 in a second, where it gave 0.5 to 5 times the measured one."}, "notes": ["These values belong to the calculated collinear order, which may well not be the real one, and another order would have others.", "The spins are turned slightly, with all the electrons free to relax, and the energy is mapped on E = −Σ J e·e over pairs of unit vectors, so a positive J favours parallel spins.", "The response is on a k-mesh of 36 points, with 452 empty bands and a smearing of 0.05 eV.", "Moments on 4d and 5d elements, here Os, often shrink when they're turned far, which this model leaves out. Of the insulators on which we first tested this response against measurement, only one had such spins.", "The model leaves out anisotropy, which can hold a collinear order against a small gain.", "The Curie–Weiss temperature is much rougher than an ordering temperature, and can have the wrong sign where couplings compete.", "A coupling's neighbours are the number of such pairs that an atom of its first site has, on average.", "With the same couplings, quantum spins S would have mean-field and Curie–Weiss temperatures (S + 1)/S times as large as these classical ones.", "An element's sites are numbered as they come in the structure.", "The values leave out spin–orbit coupling.", "The remaining notes are on the crystal's structure and ground state.", "With spin–orbit coupling a gap in r²SCAN is usually too narrow, so it needn't be nearer the real one than the gap without.", "The magnetic orders were compared without spin–orbit coupling, which is strong on Os, and can change which is lowest.", "r²SCAN can choose the wrong magnetic order, or give one to a crystal that really has none."], "caution": "Some of these results are doubtful; see the notes after them.", "structure": {"cell": {"a": 11.211, "b": 7.509, "c": 7.636}, "sites": [["La", "4a", 0, 0, 0], ["La", "8g", 0.2235, 0.3105, 0.25], ["Os", "4b", 0, 0.5, 0], ["O", "4c", 0, 0.4299, 0.25], ["O", "8g", 0.1303, 0.0306, 0.25], ["O", "16h", 0.1235, 0.3168, 0.538]], "relaxed_in": "r²SCAN", "starting_structure": "a calculated one from the Materials Project"}, "values": {"neel_temperature_K": 46, "mean_field_temperature_K": 238, "curie_weiss_temperature_K": -218, "model_keeps_the_order": false, "magnon_bandwidth_meV": null, "mean_spins_with_what_they_induce_μB": {"Os": 2.78}, "chief_couplings": [{"pair": "Os–Os", "distance_Å": 3.82, "neighbours": 2, "spins": "opposed", "J_meV": -27.9}, {"pair": "Os–Os", "distance_Å": 6.75, "neighbours": 4, "spins": "half opposed", "J_meV": -0.5}, {"pair": "Os–Os", "distance_Å": 7.64, "neighbours": 2, "spins": "parallel", "J_meV": 1.9}]}, "measured": ["The measured magnetic order is antiferromagnetic, at 5 K, by neutron diffraction, on a powder (Morrow et al., arXiv:1506.02052, 2015).", "The measured Néel temperature is 45 K, by magnetisation, on a polycrystal (Morrow et al., arXiv:1506.02052, 2015).", "A real order can be non-collinear, or repeat over a longer distance than any of the few arrangements that are calculated."], "ground_state": {"method": "r²SCAN", "program": "dft", "energy_above_hull_meV_per_atom": 0, "magnetic_order": "antiferromagnetic"}, "notes_on_the_results": {"notes": ["In this calculation it is an insulator. The moment on O3 (0.13 μB) counts as induced, and not as a spin.", "All of one atom's couplings add up to: Os +61.2 meV. In such a sum each counts as positive where it favours this order. The model fades them out between 7 and 14 Å, and each sum is of the faded ones, though the chief couplings are given whole. In the model, parallel spins lie 59 meV per spin above this order, with the structure held.", "Cooled in UppASD, the model ends in a spiral or canted state, 0.15 meV per spin below this order. That gain is 0.5% of the cooled state's energy. In that state the Os–Os pairs at 6.75 Å that are parallel in this order have a mean cosine of −0.31, and the Os–Os pairs at 6.75 Å that are opposed in this order have a mean cosine of −0.38.", "In a classical Monte Carlo (UppASD) the cooled state orders at 46 K, against 238 K in mean field. That state isn't the collinear order that was calculated, but is nearly level with it and has no net moment either, so its temperatures are taken for the crystal's.", "The remaining notes are on the crystal's structure and ground state.", "The ground state's band edges weren't searched for again with spin–orbit coupling, so its gap with that may be too wide.", "Without a U, the gap in r²SCAN of a compound with moments on an open d shell can be several times too narrow."]}, "run_times": {"this_property": ["r²SCAN single point (44 atoms, 24 k-points, spin-polarised, light settings): 19 s on 16 vCPUs (AMD EPYC).", "r²SCAN single point with exchange couplings (44 atoms, 36 k-points, spin-polarised): 12 min on 16 vCPUs (AMD EPYC).", "UppASD, classical Heisenberg Monte Carlo temperature scan with the model's ground state (4 spins and 148 couplings per cell, supercells of some thousands of spins): 3.2 min on 16 vCPUs (AMD EPYC).", "Together these used 4.0 vCPU-hours."]}}